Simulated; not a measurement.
{"formula": "ZrOTe", "space_group": "P4/nmm", "property": "phonon spectrum", "method": {"name": "harmonic phonons by finite displacements in r²SCAN+rVV10", "program": "The DFT code for the forces and phonopy 4.13 for the interpolation, with our own scripts for the force constants and sums", "known_error": "In our tests of r²SCAN on insulators without moments, the highest optical frequency at Γ, without any longitudinal shift, was typically 1.3% from the measured one (91 crystals) and the entropy at 298 K 1.2% (62), with nine in ten within about 6 and 4%, but one soft polar mode was 30% too low."}, "notes": ["The force constants are from frozen waves at 8 distinct wavevectors, on a superlattice that is at least 10 Å across.", "The LO–TO splitting is from Born charges and ε∞ found by perturbation theory with r²SCAN.", "The optical frequencies at Γ are without the shift of the longitudinal modes.", "The sums over the modes are given whether or not the crystal survives to each temperature, and leave out anharmonicity and thermal expansion.", "An instability between the calculated wavevectors could be missed, as could a weak one to a uniform strain.", "The Debye temperature is that of a Debye spectrum with the same mean frequency, and can lie far from the usual one, which rests on the sound waves.", "The dispersion's lines are in the reciprocal axes of the conventional cell, and run from Γ up to the wave that doubles the primitive cell. A point with * is interpolated, which is least sure for the lowest branches, and can make a real mode imaginary. At ζ = 0 the longitudinal modes have their shift for that direction.", "The values leave out spin–orbit coupling.", "The remaining notes are on the crystal's structure and ground state.", "With spin–orbit coupling a gap in r²SCAN+rVV10 is usually too narrow, so it needn't be nearer the real one than the gap without."], "caution": "Some of these results are doubtful; see the notes after them.", "values": {"has_imaginary_modes": false, "highest_frequency_cm-1": 605, "optical_frequencies_at_gamma_cm-1": [74, 74, 116, 116, 126, 177, 177, 181, 271, 367, 367, 377, 521, 552, 552], "highest_longitudinal_frequency_at_gamma_cm-1": 604, "frequencies_at_zone_boundary_cm-1": {"Z": [21, 21, 32, 69, 69, 118, 118, 118, 176, 176, 188, 272, 367, 367, 377, 552, 552, 605], "R": [66, 66, 110, 110, 116, 116, 143, 143, 158, 158, 259, 259, 412, 412, 472, 472, 504, 504], "X": [66, 66, 108, 108, 121, 121, 141, 141, 158, 158, 259, 259, 415, 415, 473, 473, 502, 502], "M": [108, 108, 115, 115, 116, 116, 145, 145, 166, 166, 275, 275, 296, 296, 409, 409, 595, 595], "A": [111, 111, 113, 113, 114, 114, 145, 145, 167, 167, 275, 275, 296, 296, 409, 409, 594, 594]}, "dispersion_cm-1": {"(ζ, 0, 0)": {"ζ = 0": [0, 0, 0, 74, 74, 116, 126, 139, 177, 177, 181, 271, 367, 377, 431, 521, 552, 552], "ζ = 1/8*": [22, 31, 59, 75, 89, 117, 119, 154, 168, 174, 198, 258, 375, 379, 444, 499, 547, 548], "ζ = 1/4*": [53, 56, 75, 99, 111, 112, 129, 148, 169, 172, 229, 240, 386, 398, 460, 465, 532, 537], "ζ = 3/8*": [62, 71, 90, 105, 119, 125, 135, 145, 162, 164, 248, 252, 400, 432, 433, 483, 507, 520], "ζ = 1/2": [66, 66, 108, 108, 121, 121, 141, 141, 158, 158, 259, 259, 415, 415, 473, 473, 502, 502]}, "(ζ, ζ, 0)": {"ζ = 0": [0, 0, 0, 74, 74, 116, 126, 139, 177, 177, 181, 271, 367, 377, 431, 521, 552, 552], "ζ = 1/8*": [32, 51, 73, 86, 90, 114, 119, 158, 165, 191, 195, 251, 356, 385, 467, 483, 529, 557], "ζ = 1/4": [76, 88, 104, 105, 107, 112, 129, 132, 165, 196, 225, 256, 334, 396, 434, 459, 526, 571], "ζ = 3/8*": [104, 104, 106, 113, 115, 121, 128, 149, 153, 177, 259, 271, 309, 357, 405, 414, 575, 588], "ζ = 1/2": [108, 108, 115, 115, 116, 116, 145, 145, 166, 166, 275, 275, 296, 296, 409, 409, 595, 595]}, "(0, 0, ζ)": {"ζ = 0": [0, 0, 0, 74, 74, 116, 116, 126, 177, 177, 186, 271, 367, 367, 377, 552, 552, 604], "ζ = 1/8*": [8, 8, 12, 73, 73, 116, 116, 125, 177, 177, 186, 271, 367, 367, 377, 552, 552, 605], "ζ = 1/4*": [14, 14, 22, 72, 72, 117, 117, 122, 177, 177, 187, 271, 367, 367, 377, 552, 552, 605], "ζ = 3/8*": [19, 19, 30, 70, 70, 118, 118, 120, 176, 176, 187, 272, 367, 367, 377, 552, 552, 605], "ζ = 1/2": [21, 21, 32, 69, 69, 118, 118, 118, 176, 176, 188, 272, 367, 367, 377, 552, 552, 605]}}, "density_of_states": {"bin_width_cm-1": 40, "percent_of_modes": [1, 7, 23, 15, 9, 2, 9, 1, 2, 5, 8, 4, 4, 6, 4, 0]}, "mean_frequency_cm-1": 245, "mean_frequency_by_element_cm-1": {"Zr": 186, "O": 443, "Te": 106}, "debye_temperature_of_the_mean_frequency_K": 470, "widest_gap_cm-1": 21, "branch_groups": [{"branches": 12, "range_cm-1": [0, 275], "kinetic_energy_percent": {"Te": 50, "Zr": 48}}, {"branches": 6, "range_cm-1": [296, 605], "kinetic_energy_percent": {"O": 96}}], "zero_point_energy_meV_per_atom": 45.6, "vibrational_free_energy_meV_per_atom": {"50 K": 45, "100 K": 42, "200 K": 26, "298 K": 1, "600 K": -115, "1000 K": -327}, "vibrational_entropy_J_per_K_mol_atoms": {"50 K": 2.9, "100 K": 9.4, "200 K": 20.3, "298 K": 28.4, "600 K": 44.5, "1000 K": 56.9}, "isochoric_heat_capacity_J_per_K_mol_atoms": {"50 K": 6.1, "100 K": 12.5, "200 K": 18.8, "298 K": 21.6, "600 K": 24.0, "1000 K": 24.6}, "isochoric_specific_heat_at_298_K_J_per_g_K": 0.275, "mean_on_site_force_constant_N_per_m": {"Zr": 219, "O": 194, "Te": 94}, "rms_displacement_along_one_axis_at_298_K_Å": {"Zr": 0.074, "O": 0.078, "Te": 0.088}, "rms_displacement_along_one_axis_at_0_K_Å": {"Zr": 0.035, "O": 0.052, "Te": 0.037}, "rms_displacement_by_axis_at_298_K_Å": {"Zr": {"c": 0.09, "perpendicular to c": 0.065}, "O": {"c": 0.091, "perpendicular to c": 0.071}, "Te": {"c": 0.088, "perpendicular to c": 0.089}}}, "structure": {"origin_choice": 2, "cell": {"a": 3.646, "c": 8.987}, "sites": [["Zr", "2c", 0.25, 0.25, 0.1334], ["O", "2a", 0.75, 0.25, 0], ["Te", "2c", 0.25, 0.25, 0.6818]], "relaxed_in": "r²SCAN+rVV10", "starting_structure": "a calculated one from the Alexandria database"}, "ground_state": {"method": "r²SCAN+rVV10", "program": "dft", "energy_above_hull_meV_per_atom": 21, "magnetic_order": "none"}, "notes_on_the_results": {"notes": ["The zone's boundary is listed only where a wave doubles the cell. The softest mode there has 51% of its kinetic energy on Te and 41% on Zr, and moves the atoms mostly perpendicular to c.", "The displacements are rough, since they rest on long waves that slide layers, chains or molecules past one another.", "The remaining notes are on the crystal's structure and ground state.", "At its size, the gap in r²SCAN+rVV10 is typically 20 to 40% too narrow, by our tests, and can be under half the real one."]}, "run_times": {"this_property": ["r²SCAN+rVV10 single point (6 atoms, 512 k-points): 10 s on 4 vCPUs (AMD EPYC).", "r²SCAN+rVV10 single point, 25 runs: from 10 s (6 atoms, 512 k-points) to 64 s (24 atoms, 128 k-points) on 16 vCPUs (AMD EPYC), summing to 10 min.", "r²SCAN DFPT permittivity and Born charges with their ground state (6 atoms, 196 k-points, 1,176-point k-mesh for the density and further k-points of its own for the field's response): 55 s on 4 vCPUs (AMD EPYC 9R45).", "phonopy, phonon spectrum and thermal properties from given force constants (6 atoms): 2 s on 4 vCPUs (AMD EPYC).", "phonopy, phonon density of states from given force constants (6 atoms): 2 s on 4 vCPUs (AMD EPYC).", "phonopy, phonon dispersion from given force constants (6 atoms): 1 s on 4 vCPUs (AMD EPYC).", "Together these used 2.8 vCPU-hours."]}}